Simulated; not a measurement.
{"material": "amorphous Ga₄₆Zn₃₈Ge₁₆ oxide", "family": "amorphous oxide semiconductors", "design": {"base": "Ga", "second": "Zn", "second_percent": 38, "third": "Ge", "third_percent": 16, "fourth": null, "fourth_percent": 0}, "nominal_atomic_percent": {"Ga": 19.25, "Ge": 6.69, "O": 58.16, "Zn": 15.9}, "method": "One cell of this glass, which learned potentials quenched from the melt and DFT then relaxed. One cell's values scatter about the glass's. Springs kept the hot anions from pairing. So fast a quench leaves more disorder than a real glass has, and the composition may really crystallise or unmix. VASP then calculated the cells in r²SCAN+rVV10 at one k-point, without spin. A cell counts as relaxed if no force is over 0.15 eV/Å. A learned potential proposes how the ions follow a strain or a field, and directions in which it slides are pinned. That can leave one cell's modulus a fifth too high. The moduli are Voigt's averages, an upper bound. Neighbours are counted within 1.32 times the cation's usual distance to its three nearest anions, and their means are over the cations. The mean bond length averages each kind of bond's median. The formation energy is from the elements' crystals and molecules, whose runs had their own cutoff and k-meshes, with no correction. The electrons' responses are plain r²SCAN's. The spectrum is of independent electrons on a finer mesh, with the empty bands raised by HSE06's shift. Tauc's line is fitted where α is 30,000 to 200,000 per cm, and no gap is given where it ends well below the cells' lowest transitions. The index is at 633 nm, from ε∞ in a finite field, with that spectrum's dispersion.", "check_against_measurements": {"summary": "Against measurements on dense films and bulk glasses of oxides and oxynitrides, this method's mean error, and its root-mean-square error in a change, were: density 1% low and 5% (45 cases); Young's modulus 18% low and 21% (29 cases); index 1% high and 3% (34 cases); dielectric constant κ 3% low and 37% (76 cases); Tauc gap 13% low and 23% (31 cases, and 1 with no value). Over amorphous materials of all sorts, they were 1% high and 2% for 50 bond lengths, and 1% high and 13% for 53 coordination numbers. No formation energy or thermal conductivity was compared.", "properties": {"density": {"bar": "met", "least_change_taken_as_resolved": "12%"}, "Young's modulus": {"bar": "missed, with an error in a change of 21% (23% among films), against a bar of 11% and 64% for predicting no change", "least_change_taken_as_resolved": "26%"}, "refractive index": {"bar": "missed, with an error in a change of 4.1% among films, against a bar of 3.5% and 19% for predicting no change", "least_change_taken_as_resolved": "7%"}, "dielectric constant κ": {"bar": "missed, with an error in a change of 37% (45% among films), against a bar of 15% and 90% for predicting no change", "least_change_taken_as_resolved": "57%"}, "mean bond length": {"bar": "missed, with an error in a change of 2.7% among films, against a bar of 2% and 22% for predicting no change", "least_change_taken_as_resolved": "4%"}, "mean coordination number": {"bar": "missed, with an error in a change of 13% (15% among films), against a bar of 10% and 69% for predicting no change", "least_change_taken_as_resolved": "17%"}}}, "atoms_in_the_cell": {"Ga": 20, "Ge": 7, "O": 60, "Zn": 16}, "density_g_per_cm3": 5.069, "youngs_modulus_gpa": 73.939, "mean_coordination": 4.302, "mean_bond_length_angstrom": 1.902, "formation_energy_ev_per_atom": -1.808, "static_dielectric_constant": 12.141, "refractive_index": 1.887, "bulk_modulus_gpa": 45.607, "shear_modulus_gpa": 30.061, "electronic_dielectric_constant": 3.447, "hse06_gap_between_levels_at_gamma_ev": 3.388, "failures": [], "structure_from_the_learned_potential": {"cubic_cell_side_angstrom": 10.884, "positions_angstrom": {"Ga": [[4.812, 7.985, 0.595], [9.261, 0.086, 9.687], [7.816, 7.438, 1.238], [1.244, 10.765, 9.625], [5.673, 5.236, 1.94], [6.095, 1.624, 3.901], [0.373, 7.109, 3.028], [4.243, 3.865, 7.171], [10.565, 5.178, 7.435], [9.829, 0.99, 3.169], [1.789, 4.329, 4.928], [7.834, 10.655, 1.285], [10.366, 6.343, 0.275], [5.609, 9.676, 2.798], [1.167, 7.48, 5.807], [7.406, 3.668, 7.737], [4.144, 10.641, 10.779], [3.212, 1.576, 5.257], [4.047, 9.335, 5.606], [7.813, 6.756, 7.31]], "Ge": [[9.393, 9.342, 6.115], [5.012, 8.269, 8.443], [8.406, 7.217, 4.302], [8.176, 3.398, 2.503], [10.844, 3.102, 10.045], [10.484, 9.388, 1.379], [7.997, 1.273, 6.281]], "O": [[0.519, 3.896, 8.518], [9.323, 10.264, 2.478], [8.278, 8.925, 4.81], [6.024, 6.646, 0.794], [3.285, 4.822, 5.912], [8.596, 2.961, 6.533], [9.655, 4.025, 3.207], [0.131, 4.553, 5.768], [0.977, 2.87, 0.598], [4.0, 2.006, 6.883], [7.578, 0.446, 10.478], [3.719, 3.981, 8.942], [1.711, 6.423, 4.263], [2.752, 9.783, 9.818], [9.216, 9.563, 0.074], [0.744, 5.856, 1.657], [6.39, 0.46, 2.503], [4.273, 9.545, 1.468], [2.894, 10.667, 5.081], [0.9, 8.902, 2.657], [7.19, 4.256, 1.362], [6.946, 9.019, 1.631], [5.299, 9.05, 10.011], [8.838, 10.762, 6.976], [3.698, 7.139, 8.749], [9.938, 4.482, 10.77], [4.207, 4.351, 1.147], [6.289, 7.158, 8.119], [0.639, 10.625, 0.536], [9.732, 1.868, 9.576], [2.108, 3.931, 3.109], [5.973, 4.286, 6.718], [9.248, 1.384, 4.821], [3.009, 7.87, 5.919], [4.31, 2.066, 3.857], [3.321, 6.847, 0.495], [0.536, 6.815, 7.39], [8.566, 6.663, 10.637], [0.486, 7.504, 10.175], [9.836, 7.684, 1.708], [5.127, 8.795, 4.258], [1.649, 2.48, 5.608], [6.983, 1.621, 7.818], [3.36, 1.359, 0.836], [1.684, 1.606, 9.154], [6.518, 0.778, 5.433], [10.117, 6.933, 4.474], [7.555, 6.281, 5.534], [6.84, 3.76, 9.47], [4.863, 9.628, 7.278], [9.035, 8.144, 7.38], [10.682, 10.142, 8.714], [8.743, 1.854, 1.899], [0.763, 0.983, 3.213], [4.849, 1.027, 9.608], [7.006, 3.256, 3.84], [5.011, 5.545, 3.631], [7.669, 6.566, 2.889], [0.246, 9.227, 5.673], [8.738, 5.263, 7.911]], "Zn": [[2.691, 5.488, 1.83], [6.629, 1.915, 9.848], [7.98, 4.87, 10.423], [6.285, 4.877, 4.916], [1.248, 10.189, 4.129], [10.514, 8.178, 8.64], [3.387, 2.358, 9.938], [5.261, 0.695, 7.648], [9.818, 3.276, 5.067], [3.98, 5.516, 9.986], [3.621, 2.81, 2.215], [1.554, 1.151, 1.479], [1.443, 2.451, 7.475], [3.75, 6.466, 4.773], [2.317, 7.859, 9.943], [0.362, 3.932, 2.104]]}}, "structure_relaxed_by_dft": {"cubic_cell_side_angstrom": 10.859, "positions_angstrom": {"Ga": [[4.826, 7.996, 0.617], [9.209, 0.074, 9.606], [7.816, 7.425, 1.175], [1.232, 10.747, 9.598], [5.725, 5.246, 1.931], [6.075, 1.627, 3.891], [0.357, 7.078, 3.032], [4.214, 3.892, 7.183], [10.541, 5.167, 7.43], [9.822, 0.94, 3.162], [1.777, 4.38, 4.906], [7.822, 10.64, 1.272], [10.362, 6.303, 0.274], [5.605, 9.648, 2.813], [1.172, 7.472, 5.845], [7.382, 3.651, 7.716], [4.138, 10.634, 10.765], [3.163, 1.597, 5.212], [4.051, 9.328, 5.606], [7.779, 6.726, 7.289]], "Ge": [[9.357, 9.315, 6.097], [4.992, 8.259, 8.442], [8.345, 7.2, 4.267], [8.192, 3.374, 2.489], [0.011, 3.048, 9.994], [10.468, 9.317, 1.314], [7.951, 1.25, 6.275]], "O": [[0.548, 3.886, 8.48], [9.317, 10.201, 2.436], [8.225, 8.915, 4.789], [6.024, 6.613, 0.704], [3.279, 4.846, 5.902], [8.585, 2.931, 6.513], [9.675, 3.965, 3.219], [0.108, 4.584, 5.741], [1.006, 2.85, 0.603], [3.899, 2.023, 6.884], [7.536, 0.439, 10.435], [3.699, 4.005, 8.955], [1.7, 6.425, 4.287], [2.752, 9.774, 9.789], [9.179, 9.507, 0.022], [0.756, 5.828, 1.661], [6.385, 0.458, 2.497], [4.254, 9.548, 1.495], [2.893, 10.647, 5.045], [0.905, 8.854, 2.617], [7.225, 4.244, 1.337], [6.913, 8.987, 1.606], [5.299, 9.061, 10.002], [8.756, 10.702, 7.004], [3.702, 7.109, 8.793], [9.951, 4.452, 10.718], [4.251, 4.356, 1.105], [6.259, 7.14, 8.103], [0.614, 10.615, 0.526], [9.675, 1.869, 9.558], [2.139, 3.953, 3.091], [5.948, 4.266, 6.695], [9.217, 1.303, 4.823], [3.01, 7.868, 5.954], [4.298, 2.094, 3.843], [3.321, 6.868, 0.565], [0.552, 6.807, 7.438], [8.577, 6.647, 10.543], [0.478, 7.588, 10.246], [9.779, 7.632, 1.708], [5.115, 8.72, 4.258], [1.597, 2.505, 5.558], [6.936, 1.629, 7.799], [3.366, 1.363, 0.857], [1.632, 1.644, 9.167], [6.458, 0.757, 5.428], [10.052, 6.906, 4.46], [7.495, 6.267, 5.505], [6.773, 3.776, 9.449], [4.854, 9.627, 7.278], [9.018, 8.099, 7.355], [10.663, 10.121, 8.653], [8.731, 1.811, 1.889], [0.787, 0.982, 3.23], [4.815, 1.057, 9.585], [6.998, 3.251, 3.818], [4.982, 5.542, 3.6], [7.602, 6.541, 2.843], [0.238, 9.201, 5.643], [8.707, 5.231, 7.901]], "Zn": [[2.72, 5.493, 1.844], [6.595, 1.928, 9.834], [7.999, 4.841, 10.347], [6.249, 4.845, 4.894], [1.262, 10.13, 4.089], [10.46, 8.159, 8.664], [3.366, 2.391, 9.952], [5.199, 0.717, 7.64], [9.872, 3.184, 5.089], [4.102, 5.497, 10.048], [3.631, 2.833, 2.192], [1.564, 1.128, 1.491], [1.519, 2.475, 7.45], [3.764, 6.491, 4.766], [2.319, 7.836, 9.968], [0.388, 3.905, 2.096]]}}, "run_times": ["melt and quench on the learned potential PET-MAD-S 1.6 (with VASP's single points, to correct its pressure), 6 runs (103 to 105 atoms): 2,921 to 3,730 s each on 16 vCPUs (AMD EPYC).", "r²SCAN+rVV10 relaxation in VASP, 6 runs (103 to 105 atoms): 684 to 2,176 s each on 16 vCPUs (AMD EPYC, Intel Xeon).", "r²SCAN response to a field in VASP, 4 runs (103 to 105 atoms): 1,875 to 3,191 s each on 16 vCPUs (AMD EPYC, Intel Xeon).", "r²SCAN+rVV10 force constants in VASP, 4 runs (103 to 105 atoms): 1,246 to 1,959 s each on 16 vCPUs (AMD EPYC, Intel Xeon).", "r²SCAN+rVV10 elastic constants in VASP, 6 runs (103 to 105 atoms): 1,833 to 3,417 s each on 16 vCPUs (AMD EPYC, Intel Xeon).", "HSE06 levels in VASP, 4 runs (103 to 105 atoms): 246 to 457 s each on 16 vCPUs (AMD EPYC, Intel Xeon).", "r²SCAN optical spectrum in VASP, 4 runs (103 to 105 atoms): 1,686 to 2,236 s each on 16 vCPUs (AMD EPYC)."]}